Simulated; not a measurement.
{"formula": "BaCaAg17", "space_group": "R3m", "property": "plasma frequency and Fermi velocity", "method": {"name": "r²SCAN", "program": "The DFT code and BoltzTraP2 26.3.1", "known_error": "In our tests on 28 metals, its plasma frequencies missed the measured ones by 13% in the median and were mostly too high, most of all in the magnets Fe and FeSn, at 1.7 and 2.6 times the measured."}, "notes": ["BoltzTraP2 interpolated the bands from 3488 irreducible k-points. The sums over the Fermi surface are at 300 K, without spin–orbit coupling. The plasma frequency is Drude's, unscreened. All electrons are taken to have one mean free path λ, which isn't calculated. Correlations that make electrons heavier are left out."], "structure": {"cell": {"a": 9.663, "c": 14.147}, "sites": [["Ba", "3a", 0, 0, 0.0005], ["Ca", "3a", 0, 0, 0.3201], ["Ag", "3a", 0, 0, 0.5561], ["Ag", "3a", 0, 0, 0.7523], ["Ag", "9b", 0.1675, 0.8325, 0.4923], ["Ag", "9b", 0.1695, 0.8305, 0.1455], ["Ag", "9b", 0.169, 0.831, 0.8392], ["Ag", "18c", 0.0371, 0.3672, 0.3252]], "relaxed_in": "r²SCAN", "starting_structure": "a calculated one from the Alexandria database"}, "values": {"plasma_frequency_eV": 4.39, "rms_fermi_velocity_1e5_m_per_s": 7.37, "resistivity_times_mean_free_path_1e-16_ohm_m2": 20.2, "lowest_plasma_frequency_eV": 4.18, "highest_plasma_frequency_eV": 4.8, "resistivity_times_mean_free_path_along_best_axis_1e-16_ohm_m2": 18.2, "resistivity_times_mean_free_path_along_worst_axis_1e-16_ohm_m2": 21.5}, "ground_state": {"method": "r²SCAN", "program": "dft", "energy_above_hull_meV_per_atom": 13, "magnetic_order": "none"}, "notes_on_the_results": {"notes": ["The plasma frequency is 4.18 eV in the ab plane and 4.80 along c, with a root mean square of 4.39. On their own k-mesh, these sums have 0.27 states per eV and atom at the Fermi level.", "The resistivity times λ is 21.5 × 10⁻¹⁶ Ω m² in the ab plane and 18.2 along c, with a harmonic mean of 20.2."]}, "run_times": {"this_property": ["r²SCAN single point with band energies, 20 runs (19 atoms, 112 k-points): from 37 s (bands at 31 k-points) to 7.0 min (bands at 436 k-points) on 16 vCPUs, summing to 70 min.", "BoltzTraP2, band interpolation and Boltzmann transport, 5 runs (19 atoms, 7 bands): from 5 s (31 irreducible k-points) to 13 s (1,248 irreducible k-points) on 4 vCPUs (AMD EPYC), summing to 47 s.", "BoltzTraP2, band interpolation and Boltzmann transport (19 atoms, 7 bands, 3,488 irreducible k-points): 49 s on 32 vCPUs (AMD EPYC).", "Together these used 19 vCPU-hours."]}}